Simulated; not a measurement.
{"formula": "KCrSe2", "space_group": "R-3m", "property": "magnetocrystalline anisotropy and orbital moments", "method": {"name": "r²SCAN with spin–orbit coupling, in the projected form, by second variation", "program": "dft", "known_error": "On insulators with first-row d³ or high-spin d⁵ ions in our tests, it missed the measured anisotropy by up to 0.35 meV per magnetic atom. On eight of those in the DFT code, second variation missed by up to 0.13 meV, which was half of that crystal's measured value, and gave the wrong sign for one with a tiny anisotropy. r²SCAN has no unique form for spins that can tilt. On 60 random magnets with small cells, in the DFT code but with older PAW data and coarser k-meshes, the spin–orbit part in its multicollinear form, which we trust less, differed from the projected form's by a median of 21%, and had the other sign for 6. In the projected form, second variation came within 10% of self-consistent runs for 56 of the 58 of those that had both."}, "notes": ["These values belong to the calculated collinear order, which may well not be the real one, and another order would have others.", "The anisotropy is for 0 K, and includes the dipolar energy. We haven't tested the orbital moments against measurements.", "The remaining notes are on the crystal's structure and ground state.", "r²SCAN can choose the wrong magnetic order, or give one to a crystal that really has none."], "caution": "Some of these results are doubtful; see the notes after them.", "structure": {"cell": {"a": 3.835, "c": 22.163}, "sites": [["K", "3a", 0, 0, 0], ["Cr", "3b", 0, 0, 0.5], ["Se", "6c", 0, 0, 0.2269]], "relaxed_in": "r²SCAN", "starting_structure": "a calculated one from the Alexandria database"}, "values": {"anisotropy_constant_MJ_per_m3": -0.04, "anisotropy_energy_meV_per_magnetic_atom": -0.024, "easy_plane_at_right_angles_to": "c", "direction_is_clear_of_the_known_error": false, "spin_magnetisation_T": 0.37, "orbital_moments_μB": {"spins along c": {"Se": 0.006}, "spins along a": {"Se": 0.005}}}, "measured": ["Measured: saturation moment per atom 0.6825 μB (in a saturating field, 2 K, vibrating-sample magnetometry)."], "ground_state": {"method": "r²SCAN", "program": "dft", "energy_above_hull_meV_per_atom": 0, "magnetic_order": "ferromagnetic", "kind_of_order_is_decided_in_this_method": false}, "notes_on_the_results": {"notes": ["Spin–orbit coupling is added to the collinear state by second variation. In r²SCAN the spin moments within atomic spheres are Cr 2.99, Se −0.10 μB. Without spin–orbit coupling, and on a rough k-mesh, the gap is about 1.4 eV.", "The spins come out lying in the plane at right angles to c. Along c they cost 0.0236 meV per magnetic atom more, so K = −0.040 MJ/m³, to within about 0.003 from the k-points and their smearing. K is less than semilocal functionals usually miss by in an insulator, so which direction is easier isn't settled.", "In meV per magnetic atom, the energy along a less that along c is made of +0.019 from spin–orbit coupling in second variation and −0.043 from the dipolar fields between the atoms (without a sample's shape). Half the change in each element's spin–orbit energy is K +0.000, Cr +0.017, Se +0.004. That splits what two elements cause together equally between them, and would add up to the first part if second order were exact.", "Orbital moments are means over a site's atoms, projected on orthogonalised (Löwdin) atomic orbitals, in second variation, and positive where parallel to the atom's spin.", "The anisotropy field 2|K|/M would be 0.272 T, but no field, magnetic hardness or energy product is given as a value, since K's sign isn't settled.", "The dipolar part is summed over the spin density of the run without spin–orbit coupling. It leaves out each atom's field on itself, taking an atom to be all the points that lie nearest to it. With touching spheres as the atoms, it would be −0.041 meV per magnetic atom, in place of −0.043.", "In its projected form, r²SCAN sees the spin density only along the direction that is being tested, so a tilt of the spins away from that direction has no exchange field.", "The finest k-mesh has 800 points, with a smearing of 0.05 eV. The directions are compared by their free energies at that smearing. The PAW data and the cutoff, of 528 eV, are the defaults of the DFT code.", "The remaining notes are on the crystal's structure and ground state.", "The magnetic order is undecided, since the lowest states are too close to rank with confidence.", "The gap depends on the order: in r²SCAN and on the same k-points, another state, with opposed spins and no net moment, has a gap that is 0.13 eV wider.", "Without a U, the gap in r²SCAN of a compound with moments on an open d shell can be several times too narrow."]}, "run_times": {"this_property": ["r²SCAN single point (4 atoms, 100 k-points, spin-polarised): 6 s on 4 vCPUs (Intel Xeon).", "NumPy and SciPy, dipolar sum over the spin density: 2 s on 4 vCPUs (Intel Xeon).", "r²SCAN single point with force-theorem magnetic anisotropy, continued from the converged state, 2 runs (4 atoms, 100 k-points, spin-polarised): 11 s and 24 s (800-point k-mesh for the non-self-consistent bands) on 4 vCPUs (Intel Xeon).", "Together these used 2.9 vCPU-minutes."]}}